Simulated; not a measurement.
{"formula": "Y2ScPd5Al2", "space_group": "P4/mbm", "property": "relaxed structure and formation energy", "method": {"name": "r²SCAN", "program": "dft", "known_error": "On alloys and other crystals with few anions or none in our tests, it missed measured formation enthalpies by 0.05 eV per atom and volumes by 1.5% on average. Its competing phases and elements may have used any of our builds. Put on one zero, their energies agreed within 0.13 meV per atom in nine of ten, but about one magnetic run in fifty ended in another state."}, "notes": ["A learned potential took the relaxation's first steps, and DFT finished it. No distortion of lower symmetry was looked for, except any that an order of spins or orbitals brings, so the crystal may be unstable against one.", "The hull is built from a list of measured and predicted phases of these elements, in the same method. Most of those were relaxed by a learned potential and then loosely by DFT, which in a few left the potential's cell as it was.", "In our tests the cohesive energies of 22 transition metals missed by 0.4 eV per atom on average, and a compound carries its elements' errors in proportion.", "The states at the Fermi level are averaged over about 0.1 eV.", "A label such as Pd1 counts that element's sites, in the structure's order.", "Our list of phases has no other structure of this formula, so none was compared."], "structure": {"cell": {"a": 10.055, "c": 3.609}, "sites": [["Y", "4g", 0.1761, 0.6761, 0], ["Sc", "2a", 0, 0, 0], ["Pd", "2c", 0, 0.5, 0.5], ["Pd", "8j", 0.0644, 0.2104, 0.5], ["Al", "4g", 0.3781, 0.8781, 0]], "relaxed_in": "r²SCAN", "before_relaxation": {"source": "a calculated one from the Alexandria database", "space_group": "P4/mbm", "cell": {"a": 10.077, "c": 3.66}, "sites": [["Y", "4g", 0.176, 0.676, 0], ["Sc", "2a", 0, 0, 0], ["Pd", "2c", 0, 0.5, 0.5], ["Pd", "8j", 0.0641, 0.2095, 0.5], ["Al", "4g", 0.3784, 0.8784, 0]]}}, "values": {"formation_energy_eV_per_atom": -0.867, "energy_above_hull_meV_per_atom": 87, "cohesive_energy_eV_per_atom": 4.86, "band_gap_eV": 0.0, "states_at_fermi_level_per_eV_per_atom": 0.61, "unenhanced_sommerfeld_coefficient_mJ_per_K2_per_mol_of_atoms": 1.44, "density_g_per_cm3": 7.36, "volume_Å3_per_atom": 18.24, "magnetic_order": "none", "dimensions_of_bonding": 3, "is_polar": false, "nearest_neighbours_Å": {"Pd–Al": 2.5, "Sc–Pd": 2.85, "Y–Al": 2.87}, "neighbours": {"Y": "3 Al (1 at 2.87 and 2 at 3.05 Å), 10 Pd (2 at 3.09, 4 at 3.19 and 4 at 3.23 Å) and 2 Y at 3.61 Å", "Sc": "8 Pd at 2.85 Å and 2 Sc at 3.61 Å", "Pd1": "4 Al at 2.50 Å, 4 Pd at 2.98 Å and 4 Y at 3.09 Å", "Pd2": "2 Al at 2.54 Å (91° apart), 2 Sc at 2.85 Å, 4 Pd (1 at 2.98, 2 at 3.13 and 1 at 3.20 Å) and 4 Y (2 at 3.19 and 2 at 3.23 Å)", "Al": "6 Pd (2 at 2.50 and 4 at 2.54 Å) and 3 Y (1 at 2.87 and 2 at 3.05 Å)"}, "shortest_distances_of_other_pairs_Å": {"Al–Al": 3.47, "Y–Sc": 3.71, "Sc–Al": 3.99}, "lowest_mixture_of_other_formulas": [{"formula": "ScPd2Al", "space_group": "Fm-3m", "share_of_atoms": 0.4, "formation_energy_eV_per_atom": -0.965, "structure_is_from": "the Materials Project"}, {"formula": "YPd2Al", "space_group": "P6_3/mmc", "share_of_atoms": 0.4, "formation_energy_eV_per_atom": -0.962, "structure_is_from": "the Materials Project"}, {"formula": "YPd", "space_group": "Cmcm", "share_of_atoms": 0.2, "formation_energy_eV_per_atom": -0.921, "structure_is_from": "the Materials Project"}], "energy_above_that_mixture_meV_per_atom": 87}, "notes_on_the_results": {"notes": ["The formation energy is relative to hcp Y (ferromagnetic in r²SCAN, unlike the real metal; the moments lower that metal by about 40 meV per Y atom), hcp Sc (ferromagnetic in r²SCAN, unlike the real metal; the moments lower that metal by about 40 meV per Sc atom), fcc Pd (ferromagnetic in r²SCAN, unlike the real metal; the moments lower that metal by about 10 meV per Pd atom) and fcc Al.", "No lower state came from starting with parallel or opposed spins."]}, "run_times": {"relaxation_and_ground_state": ["The learned potential PET-MAD, first guess at the structure, which DFT may not use (20 atoms): 13 s on 4 vCPUs (AMD EPYC).", "r²SCAN single point, 12 runs (20 atoms): from 26 s (90 k-points, light settings) to 64 s (90 k-points, spin-polarised, light settings) on 4 vCPUs (Intel Xeon), summing to 9.0 min.", "r²SCAN single point, 9 runs: from 16 s to 62 s (both of those: 20 atoms, 90 k-points, spin-polarised, light settings) on 16 vCPUs (Intel Xeon), summing to 4.2 min.", "r²SCAN relaxation, 2 runs (20 atoms): 34 s (108 k-points, 9 steps) and 40 s (252 k-points, 7 steps) on 16 vCPUs (Intel Xeon).", "r²SCAN single point with band energies (20 atoms, 112 k-points, bands at 90 k-points): 30 s on 16 vCPUs (Intel Xeon).", "Together these used 2.2 vCPU-hours."]}}